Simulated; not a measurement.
{"formula": "Co4Pt5", "space_group": "I4/mmm", "property": "surface energy and work function", "of": {"face": "(3 0 1)", "termination": "Co4Pt5, with Co4Pt5 at 2.19 Å beneath it as cut"}, "method": {"name": "r²SCAN on a slab", "program": "dft", "known_error": "In our r²SCAN tests on four faces of Fe and Ni, work functions were 0.25 to 1.0 eV too low, and Fe's mean surface energy matched measurement; other magnets' are untested."}, "notes": ["The slab was started in the crystal's magnetic order, and no other was tried at the face.", "The surface stress is rough: in our test on one face of a metal, it went from 0.8 to 1.9 N/m with the mesh and the thickness.", "The moments are sizes, for each element's outermost atoms, however deep those lie. Each is within a sphere whose radius is about 0.4 of its atom's shortest bond, so a change in that bond at the face changes the value by that alone.", "The slab is bare and stoichiometric. A learned potential (PET-OMat) chose its cut and starting positions, from which r²SCAN relaxed it. A reconstruction may have been missed, and no other thickness was tried.", "The values leave out spin–orbit coupling.", "The remaining notes are on the crystal's structure and ground state.", "r²SCAN puts the magnetic metals Cr, Fe and Co too low in energy beside many of their compounds, so one that has been made can seem unstable, most of all where that element is among its competing phases.", "r²SCAN can give a metal moments that are too large, or that the real one lacks, and can choose the wrong order."], "values": {"surface_energy_J_per_m2": 1.76, "work_function_eV": 5.17, "tensile_surface_stress_averaged_over_directions_N_per_m": 2.7, "outer_atoms_move_out_from_slab_middle_A": {"Pt": 0.02, "Co": -0.12}, "moment_within_spheres_of_topmost_atoms_μB": {"Pt": 0.33, "Co": 2.23}, "their_moment_within_spheres_in_the_crystal_μB": {"Pt": 0.38, "Co": 2.19}}, "structure": {"cell": {"a": 8.137, "c": 3.7}, "sites": [["Co", "8h", 0.3247, 0.3247, 0], ["Pt", "2a", 0, 0, 0], ["Pt", "8i", 0.3235, 0, 0]], "relaxed_in": "r²SCAN", "starting_structure": "a calculated one from the Alexandria database", "slab": {"atoms": 45, "thickness_A": 10.9, "surface_cell": {"a": 7.99, "b": 7.99, "gamma": 61.2}}}, "ground_state": {"method": "r²SCAN", "program": "dft", "energy_above_hull_meV_per_atom": 38, "magnetic_order": "ferromagnetic"}, "notes_on_the_results": {"notes": ["The cut breaks 28.6 Co–Pt (2.63 to 2.74 Å), 12.5 Pt–Pt (2.63 to 2.87 Å) and 7.1 Co–Co (2.53 to 2.85 Å) bonds per nm², for the two new faces together."]}, "run_times": {"this_property": ["The learned potential PET-OMat, first guess at the structure, which DFT may not use (9 atoms): 10 s on 4 vCPUs (AMD EPYC).", "The learned potential PET-OMat, screening and relaxations of candidate slabs, 3 runs (at most 96 atoms): from 28 s (1 face) to 3.7 min (12 faces) on 16 vCPUs, summing to 5.1 min.", "r²SCAN relaxation in a fixed cell, 4 runs (spin-polarised, cell with vacuum): from 2.0 min (18 atoms, 60 k-points, 4 steps) to 23 min (54 atoms, 25 k-points, 7 steps) on 16 vCPUs (Intel Xeon), summing to 35 min.", "r²SCAN single point, 8 runs (spin-polarised): from 70 s (9 atoms, 1,470 k-points) to 11 min (54 atoms, 56 k-points, cell with vacuum) on 16 vCPUs (Intel Xeon), summing to 33 min.", "Together these used 20 vCPU-hours.", "These runs were for 4 cuts of its faces together."]}}